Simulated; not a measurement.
{"formula": "CuGaTe2", "space_group": "I-42d", "property": "an insulator's quasiparticle gap, as photoemission measures it", "method": {"name": "G₀W₀, starting from the crystal as relaxed in r²SCAN+rVV10", "program": "dft", "settings": {"start": "HSE06"}, "as_run": ["G₀W₀ from HSE06, by the DFT code, on the structure that r²SCAN+rVV10 relaxed in the DFT code, with the screening's full dependence on frequency and without spin–orbit coupling or phonons."], "by_quantity": ["band gap, least direct gap: G₀W₀ from HSE06"], "in_general": "One step of many-body perturbation theory corrects a starting functional's band edges for screened exchange and correlation. Excitons, phonons and spin–orbit coupling, which usually lower absorption edges, are left out. Started from r²SCAN it averaged 0.1 eV above 24 simple solids' measured gaps, and started from HSE06 0.3, scattering by 0.2. From r²SCAN, shallow filled d levels left gaps too narrow, by 1.4 eV in CuCl and 0.5 in ZnO, probably partly because our basis is incomplete. The DFT code calculates the quasiparticle levels. Our own scripts extrapolate them in plane waves and k-points, interpolate the corrections onto the crystal's denser bands, and for heavy atoms may estimate spin–orbit coupling from its effect in r²SCAN."}, "notes": ["G₀W₀ from HSE06, by the DFT code, on the structure that r²SCAN+rVV10 relaxed in the DFT code, with the screening's full dependence on frequency and without spin–orbit coupling or phonons."], "structure": {"cell": {"a": 6.002, "c": 11.954}, "sites": [["Cu", "4a", 0, 0, 0], ["Ga", "4b", 0, 0, 0.5], ["Te", "8d", 0.2382, 0.25, 0.125]], "relaxed_in": "r²SCAN+rVV10", "starting_structure": "a calculated one from the Materials Project"}, "values": {"band_gap_by_G₀W₀_from_HSE06_in_eV": 1.55, "least_direct_gap_by_G₀W₀_from_HSE06_in_eV": 1.55, "excess_of_the_least_direct_gap_over_the_band_gap_by_G₀W₀_from_HSE06_in_eV": 0}, "notes_on_the_results": {"notes": ["Band gap by G₀W₀: 1.55 eV, direct, at Γ. Other k-points, in another valley or along a flat band, lie so near an edge in energy that whether the gap is direct is too close to tell. Taken at face value, the conduction band is 0.01 eV higher at the zone-boundary point k = (0.5, 0.5, 0) than at Γ. Here k is in the reciprocal axes of the conventional cell.", "In HSE06, G₀W₀'s two edge states lie 1.39 eV apart. With bare exact exchange in place of HSE06's exchange and correlation they would lie 7.2 eV apart, so screening takes back 5.7 eV. The quasiparticles' weights Z are 0.77 at the top and 0.80 at the bottom.", "Convergence: 75 k-points, with the screening and the empty bands cut off at 100 eV, give an unconverged 1.48 eV. Extrapolating the mesh, from 32 and 75 points, changes that by +0.02 eV. Extrapolating the basis, by runs with harder PAW files and cutoffs of up to 260 eV on a coarser mesh, from r²SCAN, and by a remainder that is fitted to higher cutoffs in small cells, changes it by +0.06 eV. The numerical error is about ±0.06 eV, mostly from the basis."], "on_the_method": {"caveats": ["The numerical error is about ±0.06 eV, mostly from the basis."], "uncertainty_of_the_calculation": {"band gap": "0.06 eV"}}}, "run_times": {"this_calculation": ["G₀W₀@HSE06 quasiparticle energies with their ground state, 2 runs (8 atoms, 553 bands, 100 eV screening cutoff): 10 min (32 k-points) and 17 min (75 k-points) on 16 vCPUs (AMD EPYC).", "G₀W₀@r²SCAN quasiparticle energies with their ground state, 3 runs (8 atoms, 4 k-points): from 49 s (553 bands, 100 eV screening cutoff) to 12 min (1,108 bands, 165 eV screening cutoff) on 4 vCPUs (AMD EPYC), summing to 15 min.", "G₀W₀@r²SCAN quasiparticle energies with their ground state (8 atoms, 4 k-points, 2,121 bands, 260 eV screening cutoff): 4.1 min on 16 vCPUs (AMD EPYC).", "r²SCAN+rVV10 single point with band energies (8 atoms, 5×5×5 k-mesh, bands at 11 k-points): 20 s on 4 vCPUs (AMD EPYC).", "r²SCAN single point, 2 runs (8 atoms): 11 s (75 k-points) and 11 s (200 k-points) on 4 vCPUs (AMD EPYC).", "r²SCAN single point with band energies, 3 runs (8 atoms, 5×5×5 k-mesh): from 9 s (bands at 1 k-point) to 25 s (bands at 70 k-points) on 4 vCPUs (AMD EPYC), summing to 44 s.", "r²SCAN+SOC single point with band energies (8 atoms, 75 k-points, with a search for the band edges over many further k-points): 48 s on 16 vCPUs (AMD EPYC).", "Together these used 9.6 vCPU-hours."]}}